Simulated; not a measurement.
{"formula": "InAl3N4", "space_group": "Cm", "property": "elastic stiffness", "method": {"name": "r²SCAN, from the stresses under strains of about 1% with the atoms relaxed, at 0 K", "program": "dft", "known_error": "In our tests of r²SCAN on semiconductors and insulators without moments, the bulk modulus was typically 6% from the measured one (167 crystals), and the shear modulus 4%, mostly too high (57)."}, "notes": ["The constants are the independent ones, in Voigt's notation, with x along a and y in the plane of a and b.", "The first three moduli are a polycrystal's, as Hill's means of Reuss's and Voigt's bounds, and they give the sound speeds and the Debye temperature. The hydrostatic bulk modulus is a single crystal's, in the limit of zero pressure. The minimum conductivity is Cahill's estimate of what vibrations alone would carry in the same solid fully disordered, at high temperature, and isn't the crystal's.", "An elastically stable crystal can still have unstable vibrations.", "The remaining notes are on the crystal's structure and ground state.", "The gap in r²SCAN is typically 20 to 30% too narrow, by our tests."], "values": {"bulk_modulus_GPa": 189, "shear_modulus_GPa": 103, "young_modulus_GPa": 261, "poisson_ratio": 0.27, "elastically_stable": true, "elastic_constants_GPa": {"C11": 330, "C12": 107, "C13": 125, "C22": 341, "C23": 119, "C33": 325, "C44": 98.7, "C55": 108, "C66": 96.0, "C15": 20.3, "C25": -9.5, "C35": -6.9, "C46": -5.1}, "density_g_per_cm3": 4.5, "hydrostatic_bulk_modulus_GPa": 189, "bulk_modulus_bounds_GPa": [189, 189], "shear_modulus_bounds_GPa": [102, 104], "universal_anisotropy_index": 0.07, "bulk_over_shear_modulus": 1.83, "young_moduli_along_x_y_z_GPa": [263, 283, 257], "linear_compressibilities_along_x_y_z_per_TPa": [1.81, 1.76, 1.73], "longitudinal_sound_speed_km_per_s": 8.51, "transverse_sound_speed_km_per_s": 4.78, "mean_sound_speed_km_per_s": 5.32, "debye_temperature_K": 699, "minimum_lattice_thermal_conductivity_W_per_m_K": 2.0}, "structure": {"cell": {"a": 11.774, "b": 3.202, "c": 5.575, "beta": 117.84}, "sites": [["In", "2a", 0, 0, 0], ["Al", "2a", 0.2443, 0, 0.5813], ["Al", "2a", 0.4968, 0, 0.5036], ["Al", "2a", 0.7546, 0, 0.0932], ["N", "2a", 0.2037, 0, 0.2049], ["N", "2a", 0.4232, 0, 0.734], ["N", "2a", 0.6861, 0, 0.6944], ["N", "2a", 0.9375, 0, 0.2983]], "relaxed_in": "r²SCAN", "starting_structure": "an ordered model of a disordered alloy, made by putting other elements into a structure from the Materials Project or the Crystallography Open Database and relaxing it with the learned potential PET-OMat"}, "ground_state": {"method": "r²SCAN", "program": "dft", "energy_above_hull_meV_per_atom": 85, "magnetic_order": "none"}, "run_times": {"this_property": ["r²SCAN relaxation in a fixed cell for the elastic constants, 9 runs (8 atoms, 192 k-points): from 9 s to 44 s (both of those: 4 steps) on 4 vCPUs, summing to 3.5 min."]}}